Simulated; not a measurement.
{"formula": "Cr3Al", "space_group": "Pm-3n", "property": "surface energy and work function", "of": {"face": "(1 1 1)", "termination": "half a plane of Al, with 3 Cr at 0.70 Å beneath it as cut"}, "method": {"name": "r²SCAN on a slab", "program": "dft", "known_error": "In our r²SCAN tests on four faces of Fe and Ni, work functions were 0.25 to 1.0 eV too low, and Fe's mean surface energy matched measurement; other magnets' are untested."}, "notes": ["The slab was started in the crystal's magnetic order, and no other was tried at the face.", "The surface stress is rough: in our test on one face of a metal, it went from 0.8 to 1.9 N/m with the mesh and the thickness.", "The moments are sizes, for each element's outermost atoms, however deep those lie. Each is within a sphere whose radius is about 0.4 of its atom's shortest bond, so a change in that bond at the face changes the value by that alone.", "The cut leaves half of one plane on each side, and a face that ends in a whole plane can have very different values.", "The cut breaks 36.3 Cr–Cr (2.45 to 3.13 Å) and 29.0 Cr–Al (2.67 to 2.79 Å) bonds per nm², for the two new faces together.", "The slab is bare and stoichiometric. A learned potential (PET-OMat) chose its cut and starting positions, from which r²SCAN relaxed it. A reconstruction may have been missed, and no other thickness was tried.", "The remaining notes are on the crystal's structure and ground state.", "r²SCAN puts the magnetic metals Cr, Fe and Co too low in energy beside many of their compounds, so one that has been made can seem unstable, most of all where that element is among its competing phases.", "r²SCAN can give a metal moments that are too large, or that the real one lacks, and can choose the wrong order.", "r²SCAN's large moments on Cr made several metals' volumes over 5% too large in our tests."], "caution": "The crystal's structure or ground state is in some doubt; see the notes after the results.", "values": {"surface_energy_J_per_m2": 1.97, "work_function_eV": 4.03, "tensile_surface_stress_averaged_over_directions_N_per_m": 0.6, "outer_atoms_move_out_from_slab_middle_A": {"Al": -0.12}, "moment_within_spheres_of_topmost_atoms_μB": {"Cr": 3.5}, "their_moment_within_spheres_in_the_crystal_μB": {"Cr": 2.94}}, "structure": {"cell": {"a": 4.88}, "sites": [["Cr", "6c", 0.25, 0, 0.5], ["Al", "2a", 0, 0, 0]], "relaxed_in": "r²SCAN", "starting_structure": "a calculated one from the Alexandria database", "slab": {"atoms": 64, "thickness_A": 11.2, "surface_cell": {"a": 6.92, "b": 11.94, "gamma": 89.6}}}, "ground_state": {"method": "r²SCAN", "program": "dft", "energy_above_hull_meV_per_atom": 141, "magnetic_order": "antiferromagnetic"}, "notes_on_the_results": {"notes": ["Another cut of this face gives 1.96 J/m².", "The remaining notes are on the crystal's structure and ground state.", "In its magnetic order, a distortion strains the crystal by up to 0.6% and shifts atoms by up to 0.09 Å, which is averaged out in the structure that is given."]}, "run_times": {"this_property": ["The learned potential PET-OMat, first guess at the structure, which DFT may not use (8 atoms): 9 s on 4 vCPUs (AMD EPYC).", "The learned potential PET-OMat, screening and relaxations of candidate slabs, 3 runs (at most 96 atoms): from 65 s (1 face) to 2.8 min (8 faces) on 16 vCPUs, summing to 5.1 min.", "r²SCAN relaxation in a fixed cell, 6 runs (spin-polarised, cell with vacuum): from 56 s (24 atoms, 48 k-points, 7 steps) to 7.3 min (64 atoms, 18 k-points, 7 steps) on 16 vCPUs, summing to 24 min.", "r²SCAN single point, 8 runs (spin-polarised): from 60 s (16 atoms, 960 k-points) to 12 min (64 atoms, 40 k-points, cell with vacuum) on 16 vCPUs, summing to 36 min.", "r²SCAN single point, 3 runs (spin-polarised): from 7 s (16 atoms, 896 k-points) to 9 s (48 atoms, 48 k-points, cell with vacuum) on one H100 GPU, summing to 24 s.", "Together these used 17 vCPU-hours and 24 s of an H100.", "These runs were for 6 cuts of its faces together."]}}